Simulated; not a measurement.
{"title": "Selective deposition: binding and first reactions of AlMe₃ [trimethylaluminium] on bare Cu(111)", "notation": "A star marks what is bound to the surface. Me is methyl.", "series": [{"series": "Selective deposition: AlMe₃ [trimethylaluminium] on each surface", "what_changes": "the surface"}, {"series": "Selective deposition: each precursor on bare Cu(111)", "what_changes": "the precursor"}], "method": {"slab": "The slab was cut from the bulk crystal, with 4 atomic layers. The lowest 2 are held at the bulk's places. For this record DFT relaxed all but the 32 held atoms of the slab's 64 (Cu₆₄), in a periodic cell of 10.07 by 10.07 Å at 120° (0.88 nm²) that is 25 Å high.", "dft": "Plane-wave PAW DFT, with a cutoff of 510 eV (around which the plane waves fade out), a 4×4 mesh of k-points shifted from Γ by 0.5 and 0.5 of a step, Gaussian smearing of 0.2 eV and a dipole correction. Each gas is one molecule in a box, at the same cutoff. Structures were converged on r²SCAN+rVV10's own forces, to 0.03 eV/Å unless a doubt says otherwise, by our optimiser, in which a learned potential only chooses the next point. Each energy is then a single point with a search for lower electronic states, magnetic ones included. The values in optB88-vdW, rev-vdW-DF2 and RPBE are such single points on r²SCAN+rVV10's structures, and not those methods' own minima or saddles. RPBE has no dispersion term, so can put a state that dispersion binds, as it does a large adsorbed molecule, far too high.", "search_for_poses": "Poses of the whole molecule were proposed by the learned potential PET-MAD-S 1.6.0 and another learned potential, from 240 starts and by brief heating. DFT relaxed 7 of the lowest. The bound state is the lowest that stayed whole, of those and of the reactions' own starts, and a lower one may exist.", "search_for_reactions": "The sorts of reaction were chosen by rule, from the molecule's groups and the face's sites. Each was searched with the potential PET-MAD (PET-MAD-S 1.6, learned from r²SCAN without spin), with D3(BJ) added, from many docked starts at a few sites of each kind and from the lowest poses, by climbing from half-made bonds and by driving them. DFT followed the likeliest paths of the likeliest sorts, going by their tops and by how firmly their products are held. A product is its own path's, and a lower one may lie at another site. A saddle has a negative curvature in DFT, and was followed down on both sides. No barrier was searched for between the gas, the bound state and a path's own start. A lower path, or another reaction altogether, may exist.", "warnings": "The optimiser's points go through the program's interface for dynamics, which can warn of a trajectory's energy whenever the search jumps to an unrelated structure. A real change of electronic state at a given structure shows against its single point, and is then listed as a doubt.", "states": "All of these are r²SCAN+rVV10's, unless a key names another method. An atom's number is its place in the cell, and a bonded neighbour is any atom within about 1.3 times the sum of the covalent radii, which at a saddle can be a mere contact. Energies count from the surface before the step, with any arriving gas far away. An imaginary wavenumber is from DFT's curvature along a direction that the optimiser's model gave, so its size is a lower limit. Bader's charges are left out where their basins were doubtful, and on a slab with covalent bonds between like atoms, where their signs can mislead. Löwdin's are on another scale, and are too positive by the electrons that their orbitals miss, as their mean shows. Where a molecule has no bound empty level, its LUMO is a state of its box. A d band's centre is taken from 10 eV below the Fermi level to 5 eV above. The dipole is the whole cell's, and is positive where its positive end is on top. Lists of vibrations hold the other atoms still, and so can give a smaller imaginary one. Positions are those of the molecule and the atoms that hold it, with the vacuum along +z."}, "known_errors": ["This method's transition states missed our check against measurements: r²SCAN+rVV10 put 18 of 19, mostly of small molecules on silicon and metals, lower against the gas than experiments do, and was off by 0.38 eV on average (76% of their mean size, or 3.7 decades in a rate at 250 °C), and rev-vdW-DF2 by 0.30 eV (59%). A second check judged r²SCAN+rVV10's mean errors by pass marks that we fixed beforehand. Its measurements are mostly of small molecules, and its desorptions mostly of weakly bound ones, near 200 K. The 55 free-energy barriers to desorption from metals were 22% off, mostly too high, which passes, but is no better than guessing one value for all (rev-vdW-DF2 was 30% off, mostly too low, and misses). Without Au and Ag r²SCAN+rVV10's error is 32%, which would miss. The 31 on bare oxides and graphite were 18% off, which passes (rev-vdW-DF2 was 29% off, and misses). The 20 prefactors of desorption were 1.5 decades off, mostly too high, which only just passes, but is no better than guessing one value for all. The 16 free-energy barriers to a first reaction on metals were 26% off, mostly too low, which misses (rev-vdW-DF2 was 26% off, mostly too low, and misses). The 14 free-energy barriers to a layer's decomposition on metals were 51% off, mostly too high, which misses, and is no better than guessing one value for all (rev-vdW-DF2 was 50% off, and misses). The worst was four times too high, in a perfect layer that left its fragments no free site, and 3 more layers gave no value. The 10 chances that a precursor reacts at a collision were 4.2 decades off, too high in 8, which misses, and is no better than guessing one value for all (rev-vdW-DF2 was 4.0 decades off, too high in 8, and misses). About half of those references are our estimates from the dose that saturates a face, whereas the calculation is for its best site. The 12 chances that H₂ or CH₄ reacts at a collision with a metal were 1.6 decades off, too high in 12, which passes (rev-vdW-DF2 was 1.0 decades off, too high in 10, and passes). The 43 full layers' densities were 27% off, which misses. On metals the outcome was right for 42 of 43 molecules that react on heating, and 18 of 27 that leave whole, which misses. Another 5 of its slowest cases hadn't ended. No rate was checked for a precursor of Mo, Ru or Hf, on a native oxide, or for any precursor on a layer.", "In r²SCAN+rVV10, 39 bound states moved by 0.02 eV on average (1% of the binding), and by 0.2 eV at most. The tops of 34 fastest reactions moved by 0.11 eV (11% of the barrier): four were lower by 0.1 to 0.5 eV, and three were higher, the worst by 0.8 and 1.2 eV. Once a slower reaction's top fell by 0.5 eV, which made it the fastest. Both searches share their potentials and their rules for sites, so they can miss the same path.", "Outside the rates, energies are electronic ones, extrapolated to no smearing, with no zero-point, thermal or entropy terms and no spin–orbit coupling. They hold for this slab and coverage, and the slab's size wasn't varied for this case.", "The face is one ideal slab, without steps, defects or impurities other than any that its description names, and it carries one such molecule in each cell.", "These are calculated steps on ideal slabs, and no forecast of whether or where a film grows, even where the methods agree. A rule that we built on such steps called 22 of 50 published cases of selective deposition rightly (44%), where always saying “no selectivity” gets 25."], "binding": {"value": {"quantity": "adsorption energy, which is negative where it binds. With its sign turned it's the barrier to desorption, if none lies in the way of adsorption", "eV": {"r²SCAN+rVV10": -1.1, "optB88-vdW": -0.77, "rev-vdW-DF2": -0.74, "RPBE": 0.38}, "agreement": "The slab's 3 methods with dispersion agree on the sign, and span 0.36 eV, or 33% of r²SCAN+rVV10's value. RPBE, without dispersion, has the opposite sign to r²SCAN+rVV10."}, "relaxed_poses_above_the_lowest_in_r²SCAN+rVV10_eV": "0.00, 0.00, 0.00, 0.03, 0.03, 0.03, 0.66. These are the relaxations' own energies, before any search for a lower magnetic state.", "held_by": "3 bonds between its Al and the face's Cu and 1 bond between its C and the face's Cu", "shortest_distances_Å": {"its Al to the face's Cu": 2.52, "its C to the face's Cu": 2.2}, "its_most_stretched_bond": "Al–C, by 9%", "states": {"the surface alone": {"bonded_neighbours_Å": {"Cu49": "9 Cu at 2.50 to 2.52", "Cu54": "9 Cu at 2.50 to 2.52"}, "bader_charges_e": {"Cu49": -0.03, "Cu54": -0.03}, "loewdin_charges_e": {"Cu49": 0.2, "Cu54": 0.2, "mean of all atoms": 0.23}, "work_function_eV": 4.93, "d_band_centres_from_the_fermi_level_eV": {"Cu49": -2.64, "Cu54": -2.64}, "dipole_e_Å": 0.0}, "the free molecule": {"bonded_neighbours_Å": {"Al65": "C66 1.95, C70 1.95, C74 1.95"}, "bader_charges_e": {"Al65": 2.35}, "loewdin_charges_e": {"Al65": 1.21, "mean of all atoms": 0.03}, "homo_lumo_gap_eV": {"r²SCAN+rVV10": 5.74}}, "the bound molecule": {"bonded_neighbours_Å": {"Cu49": "C70 2.20, Al65 2.52, 9 Cu at 2.55 to 2.65", "Cu54": "9 Cu at 2.48 to 2.55, Al65 2.62", "Al65": "C66 1.98, C74 1.98, C70 2.12, Cu49 2.52, Cu54 2.62, Cu53 2.62"}, "loewdin_charges_e": {"Cu49": 0.46, "Cu54": 0.29, "Al65": 0.5, "mean of all atoms": 0.19}, "work_function_eV": 4.54, "dipole_e_Å": 0.19}}, "vibrations": {"method": "r²SCAN+rVV10, harmonic, with imaginary wavenumbers written as negative", "moving_atoms": "C3H9Al", "zero_point_energy_less_the_reactants_eV": 0.01, "wavenumbers_per_cm": [3087, 3082, 3082, 3053, 3052, 3027, 2970, 2969, 2881, 1443, 1428, 1426, 1422, 1417, 1386, 1225, 1190, 1182, 709, 686, 673, 622, 581, 565, 558, 547, 429, 258, 196, 181, 151, 140, 121, 117, 97, 66, 62, 55, 37]}, "positions_Å": "Cu49 -0.01 5.82 12.37; Cu53 2.53 5.83 12.14; Cu54 1.26 8.01 12.13; Al65 1.34 6.61 14.34; C66 1.06 8.38 15.18; H67 0.15 8.90 14.86; H68 1.90 9.07 15.03; H69 0.98 8.20 16.26; C70 -0.48 5.54 14.50; H71 -1.48 5.97 14.48; H72 -0.13 5.78 15.53; H73 -0.56 4.45 14.51; C74 2.75 5.48 15.16; H75 2.76 4.43 14.84; H76 3.75 5.88 15.03; H77 2.54 5.48 16.24"}, "reactions": [{"sort": "scission of one of its C–H bonds", "equation": "AlMe₃ → C₃H₈Al* + H*, by C–H scission", "reacting_bonds": {"where_the_path's_search_began": "at a C bonded to one Al and three H, over one Cu atom", "bonds_to_break": ["C66–H67"], "pairs_that_the_search_drew_together": ["H67–Cu60", "C66–Cu60"]}, "outcome": "One saddle was found on the path.", "values": [{"quantity": "barrier, from the bound molecule to the highest saddle", "eV": {"r²SCAN+rVV10": 1.01, "optB88-vdW": 1.19, "rev-vdW-DF2": 1.07, "RPBE": 1.17}, "agreement": "The slab's 3 methods with dispersion span 0.18 eV, or 18% of r²SCAN+rVV10's value."}, {"quantity": "energy of the highest saddle, from the reactants apart", "eV": {"r²SCAN+rVV10": -0.09, "optB88-vdW": 0.42, "rev-vdW-DF2": 0.33, "RPBE": 1.55}, "agreement": "The slab's 3 methods with dispersion disagree on the sign, and span 0.51 eV, about a value near zero. RPBE, without dispersion, has the opposite sign to r²SCAN+rVV10."}, {"quantity": "reaction energy with all the products on the surface, from the reactants apart", "eV": {"r²SCAN+rVV10": -0.92, "optB88-vdW": -0.37, "rev-vdW-DF2": -0.43, "RPBE": 0.83}, "agreement": "The slab's 3 methods with dispersion agree on the sign, and span 0.55 eV, or 60% of r²SCAN+rVV10's value. RPBE, without dispersion, has the opposite sign to r²SCAN+rVV10."}], "states": [{"state": "the path's start", "is": "a minimum", "energy_eV": -1.07, "lengths_Å": {"C66–H67": 1.1, "H67–Cu60": 2.47, "C66–Cu60": 3.33}, "bonded_neighbours_Å": {"Cu60": "9 Cu at 2.47 to 2.56", "C66": "H69 1.10, H68 1.10, H67 1.10, Al65 2.06, Cu57 2.29", "H67": "C66 1.10"}, "bader_charges_e": {"Cu60": -0.02, "C66": -0.71, "H67": 0.01, "sum over the atoms from the gas": 0.15}, "work_function_eV": 4.59, "dipole_e_Å": 0.17, "other_bonds_since_the_reactants": "Cu53–Al65, Cu57–Al65, Cu57–C66 and Cu58–Al65 formed"}, {"state": "the saddle", "is": "a saddle", "energy_eV": -0.09, "lengths_Å": {"C66–H67": 1.67, "H67–Cu60": 1.73, "C66–Cu60": 2.33}, "imaginary_wavenumber_per_cm": 1046, "bonded_neighbours_Å": {"Cu60": "H67 1.73, C66 2.33, 9 Cu at 2.51 to 2.56", "C66": "H68 1.10, H69 1.10, Cu57 2.02, Cu61 2.32, Cu60 2.33, Al65 2.27", "H67": "Cu61 1.73, Cu60 1.73"}, "bader_charges_e": {"Cu60": 0.14, "C66": -0.76, "H67": -0.12, "sum over the atoms from the gas": -0.06}, "work_function_eV": 4.54, "dipole_e_Å": 0.2, "other_bonds_since_the_reactants": "Cu53–Al65, Cu57–Al65, Cu57–C66, Cu58–Al65, Cu61–C66 and Cu61–H67 formed"}, {"state": "the path's end", "is": "a minimum", "energy_eV": -0.92, "lengths_Å": {"C66–H67": 2.94, "H67–Cu60": 1.73, "C66–Cu60": 3.42}, "bonded_neighbours_Å": {"Cu60": "H67 1.73, 9 Cu at 2.49 to 2.59", "C66": "H68 1.10, H69 1.11, Cu57 2.03, Cu62 2.15, Cu61 2.35, Al65 2.07", "H67": "Cu64 1.67, Cu60 1.73, Cu61 1.78"}, "bader_charges_e": {"Cu60": 0.1, "C66": -0.99, "H67": -0.3, "sum over the atoms from the gas": -0.49}, "work_function_eV": 4.63, "dipole_e_Å": 0.15, "other_bonds_since_the_reactants": "Cu53–Al65, Cu56–Al65, Cu57–Al65, Cu57–C66, Cu61–C66, Cu61–H67, Cu62–C66 and Cu64–H67 formed"}], "vibrations_at_its_top": {"method": "r²SCAN+rVV10, harmonic, with imaginary wavenumbers written as negative", "moving_atoms": "C3H9Al", "zero_point_energy_less_the_reactants_eV": -0.15, "wavenumbers_per_cm": [3073, 3072, 3060, 3059, 3032, 2980, 2980, 2966, 1434, 1425, 1424, 1418, 1347, 1194, 1186, 1179, 1063, 848, 707, 677, 644, 640, 583, 568, 561, 493, 423, 279, 215, 168, 151, 135, 118, 106, 88, 71, 63, 29, -1049]}, "positions_Å": {"the saddle": "Cu53 2.50 5.84 12.16; Cu57 5.02 5.82 12.17; Cu58 3.75 7.99 12.16; Cu60 6.29 3.62 12.18; Cu61 7.56 5.82 12.19; Al65 4.11 6.35 14.36; C66 6.02 5.25 13.82; H67 7.37 4.47 13.23; H68 5.80 4.36 14.42; H69 6.68 5.89 14.42; C70 4.65 7.99 15.30; H71 5.56 8.45 14.90; H72 4.83 7.75 16.36; H73 3.87 8.76 15.27; C74 2.96 5.05 15.29; H75 1.90 5.31 15.23; H76 3.05 4.03 14.91; H77 3.23 5.03 16.36", "the path's end": "Cu53 2.50 5.81 12.15; Cu56 3.77 3.65 12.16; Cu57 5.01 5.84 12.12; Cu60 6.31 3.60 12.16; Cu61 7.54 5.83 12.27; Cu62 6.31 7.99 12.22; Cu64 8.81 3.64 12.17; Al65 4.24 5.51 14.45; C66 5.90 6.58 13.79; H67 7.59 4.26 13.11; H68 6.73 6.09 14.32; H69 5.73 7.57 14.24; C70 2.81 6.63 15.22; H71 2.78 7.65 14.84; H72 2.98 6.68 16.30; H73 1.81 6.21 15.08; C74 4.65 3.78 15.28; H75 3.88 3.02 15.12; H76 5.61 3.35 14.96; H77 4.71 3.93 16.37"}}, {"sort": "scission of its Al–Me bond", "equation": "AlMe₃ → AlMe₂* + Me*", "reacting_bonds": {"where_the_path's_search_began": "over one Cu atom", "bonds_to_break": ["Al65–C70"], "pairs_that_the_search_drew_together": ["Al65–Cu64", "C70–Cu64"]}, "outcome": "Two saddles were found on the path.", "doubts": ["Some of these results are doubtful; see the notes after them."], "values": [{"quantity": "barrier, from the bound molecule to the highest saddle", "eV": {"r²SCAN+rVV10": 0.18, "optB88-vdW": 0.21, "rev-vdW-DF2": 0.18, "RPBE": 0.18}, "agreement": "The slab's 3 methods with dispersion span 0.03 eV, or 17% of r²SCAN+rVV10's value."}, {"quantity": "energy of the highest saddle, from the reactants apart", "eV": {"r²SCAN+rVV10": -0.92, "optB88-vdW": -0.55, "rev-vdW-DF2": -0.56, "RPBE": 0.56}, "agreement": "The slab's 3 methods with dispersion agree on the sign, and span 0.37 eV, or 40% of r²SCAN+rVV10's value. RPBE, without dispersion, has the opposite sign to r²SCAN+rVV10."}, {"quantity": "reaction energy with all the products on the surface, from the reactants apart", "eV": {"r²SCAN+rVV10": -1.12, "optB88-vdW": -0.69, "rev-vdW-DF2": -0.72, "RPBE": 0.39}, "agreement": "The slab's 3 methods with dispersion agree on the sign, and span 0.43 eV, or 38% of r²SCAN+rVV10's value. RPBE, without dispersion, has the opposite sign to r²SCAN+rVV10."}], "notes": ["Where two minima follow each other on the path, the saddle between them wasn't located. They can differ in conformation or in bonding."], "states": [{"state": "saddle 1", "is": "a saddle", "energy_eV": -0.92, "lengths_Å": {"Al65–C70": 2.87, "Al65–Cu64": 2.66, "C70–Cu64": 2.09}, "imaginary_wavenumber_per_cm": 31, "bonded_neighbours_Å": {"Cu64": "C70 2.09, 9 Cu at 2.47 to 2.64, Al65 2.66", "Al65": "C66 1.97, C74 1.97, Cu49 2.50, Cu52 2.59, Cu64 2.66", "C70": "H71 1.09, H72 1.10, H73 1.11, Cu64 2.09, Cu59 2.28"}, "bader_charges_e": {"Cu64": 0.02, "Al65": 2.11, "C70": -0.39, "sum over the atoms from the gas": 0.26}, "loewdin_charges_e": {"Cu64": 0.47, "Al65": 0.39, "C70": -0.92, "mean of all atoms": 0.19}, "work_function_eV": 4.5, "dipole_e_Å": 0.21, "other_bonds_since_the_reactants": "Cu49–Al65, Cu52–Al65 and Cu59–C70 formed"}, {"state": "the path's end", "is": "a minimum", "energy_eV": -1.12, "lengths_Å": {"Al65–C70": 4.55, "Al65–Cu64": 3.67, "C70–Cu64": 2.22}, "bonded_neighbours_Å": {"Cu64": "C70 2.22, 9 Cu at 2.50 to 2.56", "Al65": "C74 1.97, C66 1.97, Cu53 2.53, Cu52 2.57, Cu49 2.64", "C70": "H72 1.10, H73 1.10, H71 1.10, Cu60 2.18, Cu59 2.21, Cu64 2.22"}, "bader_charges_e": {"Cu64": 0.14, "Al65": 2.07, "C70": -0.42, "sum over the atoms from the gas": 0.22}, "loewdin_charges_e": {"Cu64": 0.39, "Al65": 0.32, "C70": -0.95, "mean of all atoms": 0.19}, "work_function_eV": 4.48, "dipole_e_Å": 0.23, "other_bonds_since_the_reactants": "Cu49–Al65, Cu52–Al65, Cu53–Al65, Cu59–C70 and Cu60–C70 formed"}], "notes_on_the_results": {"doubts": ["Another proposed path, which might be lower, came to nothing in DFT. The path has a hump, at which no saddle was found."]}}], "rates": {"about": "Rates are by transition-state theory, from each named method's energies on r²SCAN+rVV10's structures, with a value for each temperature. The spread is the range of the methods' logarithms. rev-vdW-DF2 and optB88-vdW are close kin, so their agreement shows little. Gases are ideal, with their translation, rigid rotation, symmetry number and spin. Calculated vibrations are r²SCAN+rVV10's harmonic ones, of the whole molecule and of the surface's light atoms that it engages. A small imaginary one counts as real, and any under 50 cm⁻¹ is raised to that. Every site is taken to cover 0.2 nm², to match the calculated one, to ignore its neighbours and to trap each molecule that strikes it while it's empty. Desorption follows from that by detailed balance. “At once” marks a constant over kT/h, about 10¹³ s⁻¹, where this theory fails and no spread is given. A reaction's rate is how fast an unreacted site is converted for good, if that were its only reaction. A product can fall back until its by-product leaves, or until a further step uses it up, which is assumed to take a second. Only the time that a site spends unreacted is counted, so a rate can exceed that step's. An H atom that splits off an arriving molecule on a metal is assumed not to return. The rate includes the wait for a molecule, so it can't exceed the collisions, and methods that all reach that limit may still differ on the barrier. Tunnelling, other conformers and a weakly bound molecule's free gliding are left out, so the spread isn't the whole error. These are single steps on an ideal face, and not rates of growth.", "celsius": [150, 250, 350, 450], "gas_pressure_Pa": 10, "log10_collisions_with_a_site_per_second": [4.5, 4.4, 4.4, 4.4], "the_whole_molecule": {"vibrations": "calculated", "entropy_of_adsorption_J_per_mol_K_at_250_C_and_1_bar": -169, "desorption": {"log10_prefactor_per_second_at_250_C": 17.0, "arrhenius_activation_energy_eV_at_250_C": {"r²SCAN+rVV10": 1.02, "rev-vdW-DF2": 0.66, "optB88-vdW": 0.69}, "log10_rate_constant_per_second": {"r²SCAN+rVV10": [4.9, 7.2, 8.8, 9.9], "rev-vdW-DF2": [9.2, 10.7, 11.7, 12.4], "optB88-vdW": [8.8, 10.4, 11.5, 12.2], "spread": [4.3, 3.5, 2.9, 2.5]}}, "log10_share_of_sites_taken_if_it_did_not_react": {"r²SCAN+rVV10": [-0.6, -2.8, -4.4, -5.5], "rev-vdW-DF2": [-4.7, -6.3, -7.3, -8.1], "optB88-vdW": [-4.3, -6.0, -7.1, -7.8], "spread": [4.1, 3.5, 2.9, 2.6]}}, "reactions": [{"equation": "AlMe₃ → C₃H₈Al* + H*, by C–H scission", "note": "By r²SCAN+rVV10 at 150 °C its H could return within a second, so its rate holds only if that H is carried off.", "vibrations": "calculated", "over_its_transition_state_from_the_bound_molecule": {"log10_prefactor_per_second_at_250_C": 12.5, "arrhenius_activation_energy_eV_at_250_C": {"r²SCAN+rVV10": 0.86, "rev-vdW-DF2": 0.92, "optB88-vdW": 1.04}, "log10_rate_constant_per_second": {"r²SCAN+rVV10": [2.3, 4.2, 5.6, 6.5], "rev-vdW-DF2": [1.6, 3.7, 5.1, 6.1], "optB88-vdW": [0.1, 2.5, 4.1, 5.3], "spread": [2.2, 1.7, 1.5, 1.2]}}, "log10_reverse_rate_constant_per_second": {"r²SCAN+rVV10": [3.8, 5.7, 7.0, 7.9], "rev-vdW-DF2": [4.8, 6.5, 7.6, 8.5], "optB88-vdW": [4.3, 6.1, 7.3, 8.2], "spread": [1.0, 0.8, 0.6, 0.6]}, "log10_chance_that_a_colliding_molecule_reacts_before_it_leaves": {"r²SCAN+rVV10": [-2.6, -3.0, -3.2, -3.4], "rev-vdW-DF2": [-7.6, -7.1, -6.6, -6.3], "optB88-vdW": [-8.7, -7.9, -7.4, -6.9], "spread": [6.1, 4.9, 4.2, 3.5]}, "log10_rate_per_site_per_second_if_it_were_the_only_reaction": {"r²SCAN+rVV10": [1.7, 1.4, 1.2, 1.0], "rev-vdW-DF2": [-3.1, -2.6, -2.2, -1.9], "optB88-vdW": [-4.2, -3.5, -3.0, -2.6], "spread": [5.9, 4.9, 4.2, 3.6]}}, {"equation": "AlMe₃ → AlMe₂* + Me*", "note": "By r²SCAN+rVV10 at 150 °C its product mostly falls back, so its rate rests on the assumed further step, and would be higher if that is quicker, as when its parts move apart on the metal or one of them desorbs.", "vibrations": "calculated", "over_its_transition_state_from_the_bound_molecule": {"log10_prefactor_per_second_at_250_C": 12.7, "log10_rate_constant_per_second": {"r²SCAN+rVV10": [10.7, 11.1, 11.3, 11.5], "rev-vdW-DF2": [10.7, 11.1, 11.4, 11.6], "optB88-vdW": [10.3, 10.7, 11.1, 11.3], "spread": [0.4, 0.4, 0.3, 0.3]}}, "log10_rate_per_site_per_second_if_it_were_the_only_reaction": {"r²SCAN+rVV10": [0.2, -2.2, -3.8, -5.0], "rev-vdW-DF2": [-4.5, -6.1, -7.1, -7.8], "optB88-vdW": [-4.8, -6.3, -7.3, -8.0], "spread": [5.0, 4.1, 3.5, 3.0]}}]}, "run_times": ["placing of the adsorbate's starts, by geometry alone: 5 s on 4 vCPUs (Intel Xeon).", "relaxations with a learned potential, and not DFT, 2 runs (77 atoms): 3 to 30 s each on one shared H100.", "anneals by molecular dynamics, and relaxations with a learned potential, and not DFT, 3 runs (77 atoms): 32 to 73 s each on one shared H100.", "search for poses with the learned potential PET-MAD-S 1.6.0 and D3 (77 atoms): 1,026 s on 16 vCPUs (Intel Xeon).", "r²SCAN+rVV10 relaxation, with the learned potential PET-MAD choosing the steps, 10 runs (64 to 77 atoms): 83 to 1,231 s each on 16 vCPUs (AMD EPYC, Intel Xeon).", "r²SCAN+rVV10 single point, with a search for lower electronic states, 13 runs (64 to 77 atoms): 494 to 2,653 s each on 16 vCPUs (AMD EPYC, Intel Xeon).", "r²SCAN+rVV10 relaxation of a molecule in the DFT code, with the learned potential PET-MAD choosing the steps (13 atoms): 24 s on 8 vCPUs (AMD EPYC).", "r²SCAN+rVV10 single point of a molecule in the DFT code, with a search for lower electronic states (13 atoms): 30 s on 8 vCPUs (AMD EPYC).", "search for the step's paths with the learned potential PET-MAD and D3(BJ), 2 runs (77 atoms): 1,231 to 2,590 s each on 32 vCPUs (AMD EPYC).", "r²SCAN+rVV10 search for saddles and their ends in the DFT code, with the learned potential PET-MAD choosing the steps, 2 runs (77 atoms): 5,455 to 8,299 s each on 32 vCPUs (AMD EPYC, Intel Xeon).", "rev-vdW-DF2 single point of a molecule in the DFT code, with a search for lower electronic states (13 atoms): 16 s on 8 vCPUs (AMD EPYC).", "optB88-vdW single point of a molecule in the DFT code, with a search for lower electronic states (13 atoms): 21 s on 8 vCPUs (AMD EPYC).", "RPBE single point of a molecule in the DFT code, with a search for lower electronic states (13 atoms): 23 s on 8 vCPUs (Intel Xeon).", "rev-vdW-DF2 single point, with a search for lower electronic states, 2 runs (64 to 77 atoms): 218 to 502 s each on 16 vCPUs (AMD EPYC).", "optB88-vdW single point, with a search for lower electronic states, 2 runs (64 to 77 atoms): 267 to 295 s each on 16 vCPUs (AMD EPYC).", "RPBE single point, with a search for lower electronic states, 2 runs (64 to 77 atoms): 198 to 350 s each on 16 vCPUs (AMD EPYC, Intel Xeon).", "rev-vdW-DF2 single points on 6 structures in the DFT code, with a search for lower electronic states (77 atoms): 3,978 s on 16 vCPUs (Intel Xeon).", "optB88-vdW single points on 6 structures in the DFT code, with a search for lower electronic states (77 atoms): 2,235 s on 16 vCPUs (AMD EPYC).", "RPBE single points on 6 structures in the DFT code, with a search for lower electronic states (77 atoms): 2,434 s on 16 vCPUs (AMD EPYC).", "rev-vdW-DF2 single points on 3 structures in the DFT code, with a search for lower electronic states (77 atoms): 1,102 s on 16 vCPUs (AMD EPYC).", "optB88-vdW single points on 3 structures in the DFT code, with a search for lower electronic states (77 atoms): 1,463 s on 16 vCPUs (Intel Xeon).", "RPBE single points on 3 structures in the DFT code, with a search for lower electronic states (77 atoms): 829 s on 16 vCPUs (AMD EPYC).", "r²SCAN+rVV10 force constants by finite differences in the DFT code, 15 runs (77 atoms): 837 to 3,138 s each on 16 vCPUs (AMD EPYC, Intel Xeon).", "r²SCAN+rVV10 force constants by finite differences in the DFT code (13 atoms): 351 s on 8 vCPUs (AMD EPYC)."]}